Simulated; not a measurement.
{"formula": "SrCaPd2", "space_group": "P4/mmm", "property": "Bader charges", "method": {"name": "r²SCAN, with Bader's analysis of the density", "program": "our DFT code", "known_error": "In our tests on over 100 crystals, our DFT code's and VASP's mean charges of an element differed by 0.01 e in the median, and by about 0.3 e at most, in perchlorates, where our DFT code's match a calculation with all the electrons."}, "notes": ["A Bader charge is not an oxidation state: in a salt it's usually smaller, and in an alloy it also counts how the atoms share the space.", "Our own script averages the atoms' charges, and gives any maximum of the density on a bond between two like atoms of a non-metal or metalloid to those atoms.", "Electrons between the atoms, as in an electride, count as an atom's unless the density has a maximum there."], "values": {"mean_charges_e": {"Sr": 1.28, "Ca": 1.35, "Pd": -1.32}, "mean_basin_volumes_Å3": {"Sr": 18.1, "Ca": 14.3, "Pd": 30.7}}, "structure": {"cell": {"a": 5.105, "c": 3.601}, "sites": [["Sr", "1a", 0, 0, 0], ["Ca", "1c", 0.5, 0.5, 0], ["Pd", "2e", 0, 0.5, 0.5]], "relaxed_in": "r²SCAN", "starting_structure": "a calculated one from the Alexandria database"}, "ground_state": {"method": "r²SCAN", "program": "our DFT code", "energy_above_hull_meV_per_atom": 67, "magnetic_order": "none"}, "notes_on_the_results": {"notes": ["The remaining notes are on the crystal's structure and ground state.", "Another structure of this formula, one from Alexandria in space group Amm2, lies 51 meV per atom below the crystal."]}, "run_times": {"this_property": ["Our DFT code, r²SCAN single point with Bader charges (4 atoms, 2,106 k-points): 27 s on 4 vCPUs (Intel Xeon)."]}}